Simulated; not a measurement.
{"material": "P4/mmm MnAl(001) on Pa-3 RuTe₂(100)", "family": "metals on semiconductors and insulators", "design": {"substrate": "RuTe2", "film": "MnAl", "fit": 1}, "method": "One abrupt interface between two stoichiometric slabs in vacuum, at 0 K, with the film strained to the substrate. Indices are on the axes of each space group's standard setting. Each crystal was relaxed beforehand in r²SCAN+rVV10 in VASP. The learned potential PET-MAD ranked its faces and endings, and with D3 chose the arrangement, and but for magnetic metals and some other magnets set the film's thinning and inner displacements and each slab's far face, which DFT holds as they are. r²SCAN+rVV10 in our DFT code (PAW, 480 eV, dipole correction) relaxed up to 6 Å on each side of the interface, and the same atoms of each slab alone, for up to three pairs of endings. The values are those of the pair with the highest work of separation less the cost of its two cuts, which is the potential's less what the bare slabs gain in DFT. Band edges are those of the unstrained bulk crystals in HSE06, plus any spin–orbit shift from r²SCAN in VASP, lined up by the atoms' potentials in each slab's middle, and followed to the interface along any field there.", "check_against_measurements": {"summary": "The barriers were compared with published measurements on 249 pairs, whatever face was measured and with a pair's two barriers related by its measured gap, and were 0.45 eV off for electrons and 0.53 for holes (root mean square), with the largest misses on wide gaps. Their differences between two substrates under one metal beat predicting none, though for electrons only narrowly without the gaps of over 5 eV, but those between two metals on one substrate didn't: they were 0.44 eV off against 0.38, though 70% of those measured at 0.2 eV or more had the right sign. The works were compared with those of 62 pairs, mostly from liquid drops on ceramics or glass and then raised by 28% (the median by which the solid metals' calculated surface energies exceed their liquids' measured surface tensions), and were 0.76 J/m² too high on average, most of all on nitrides, SiC and diamond, and their differences were worse than predicting none (1.04 against 0.54 J/m²). The dipole is unchecked. Where two metals' barriers were calculated to differ by 0.65 eV or more, the measured difference was typically a third of that, so a ranking of metals is the calculation's, and may not hold in real contacts. The 25 electron barriers that were calculated at 0.6 eV or less, with 1.5 eV or more for holes, were 0.5 eV too low on average. About a fifth of the library was added after this comparison: most of its magnets, ordered alloys and semimetals, every crystal of over 24 atoms, and those with Pr, Nd or a noble gas. Eleven electron barriers with those metals, seven of them Cr's, were then 0.77 eV off, or 0.43 without Cr on BN, which was 2.2 eV too low. Three more were stopped unfinished.", "properties": {"electron barrier": {"bar": "missed, with an error in a change of substrate of 0.63 eV, against a bar of 0.40 and 1.31 for predicting no change", "least_change_taken_as_resolved": "0.65 eV"}, "hole barrier": {"bar": "missed, with an error in a change of substrate of 0.80 eV, against a bar of 0.40 and 1.71 for predicting no change", "least_change_taken_as_resolved": "0.8 eV"}}, "failed": {"a barrier's change between two metals on one substrate": "an error of 0.44 eV, against a bar of 0.40 and 0.38 for predicting no change", "work of separation": "an error in a change of 1.04 J/m², against a bar of 0.45 and 0.54 for predicting no change"}}, "known_limit": "Against measurements of liquid metals on crystals with a gap, this method's works of separation did worse than predicting no change. They are those of ideal, clean faces, and can be many times the measured ones, above all on diamond, SiC and nitrides.", "warnings": ["r²SCAN often makes a magnetic metal's moments too large, as it may MnAl's.", "Nothing tests how far the two crystals would react in time, or whether this interface could be grown. Other faces, endings or oxygen contents can give very different values."], "caution": "Some of these results are doubtful; see the notes after them.", "substrate": {"formula": "RuTe2", "space_group": "Pa-3", "lattice_lengths_A": [6.417, 6.417, 6.417], "face": "(100)", "cells_in_the_ending": 1, "outer_planes_before_relaxing": "Te₂, Ru₂ at 0.8 Å, Te₂ at 1.6 Å", "on_the_relaxed_bare_face": "each element's outermost atom lies at a depth of 0.0 Å for Te and 0.9 Å for Ru", "hse06_gap_eV": 0.7, "r2scan_rvv10_gap_without_spin_orbit_coupling_eV": 0.26, "spin_orbit_coupling_included": true, "bare_ionisation_energy_eV": 5.63, "bare_electron_affinity_eV": 4.93}, "film": {"formula": "MnAl", "space_group": "P4/mmm", "lattice_lengths_A": [2.79, 2.79, 3.52], "face": "(001)", "cells_in_the_ending": 1, "outer_planes_before_relaxing": "Mn, Al at 1.8 Å", "on_the_relaxed_bare_face": "each element's outermost atom lies at a depth of 0.0 Å for Mn and 1.7 Å for Al", "note": "The lattice lengths are the unstrained crystal's, and the bare levels the strained film's.", "bare_work_function_eV": 3.76}, "fit": "5 cells of MnAl(001) on 1 of RuTe₂(100), with [2-10] along [010], in 41.2 Å² and 82 atoms; the film is strained by +2.9% and +2.9% in the plane and −3.1% along its normal", "values": {"electron_barrier_eV": -0.4, "hole_barrier_eV": 1.1, "work_of_separation_J_per_m2": 2.06, "shortest_distance_across_A": 2.57, "interface_dipole_eV": -0.77}, "standard_errors": {"electron_barrier_eV": 0.4, "hole_barrier_eV": 0.4, "interface_dipole_eV": 0.4}, "definitions": {"electron_barrier_eV": "The substrate's conduction edge less the Fermi level.", "hole_barrier_eV": "The Fermi level less the substrate's valence edge.", "work_of_separation_J_per_m2": "The energy to part the interface into two relaxed slabs, with the film still strained.", "shortest_distance_across_A": "The shortest distance between an atom of the substrate and one of the film.", "interface_dipole_eV": "How far joining raises the film's levels against the substrate's, from where a common vacuum level puts them.", "standard_errors": "Rough allowances for tied endings, a field in a slab, charge in r²SCAN's bands or a semimetal's gap on the k-mesh. They aren't statistical, and leave out the method's own error."}, "search": ["the learned potential PET-MAD, with D3's dispersion, relaxed 32 placings of 2 pairs of endings, and has a work of separation of 3.05 J/m² for this one", "RuTe₂ ends, before relaxing and in one cell of its face, in Te₂, Ru₂ at 0.8 Å, Te₂ at 1.6 Å", "MnAl ends, before relaxing and in one cell of its face, in Mn, Al at 1.8 Å", "the potential has no spin, and was given Cr in place of Mn", "in the search, magnetic MnAl kept its bulk's structure throughout"], "other_endings": ["in the same DFT with MnAl ending in Al, Mn at 1.8 Å, which ranks 0.40 J/m² behind: electron barrier −0.36 eV, hole barrier 1.06 eV, dipole −0.29 eV and work of separation 1.64 J/m², with a bare work function of 4.28 eV for MnAl and Al–Te nearest across (its joined cell's furthest atom, of Al, moved 0.29 Å; less sure, for charge in r²SCAN's own bands and a negative barrier)"], "bonding": "shortest distance across 2.57 Å (Mn–Te, the film's atom first); contacts within 1.17 times their covalent radii and 0.7 Å of both atoms' shortest: Mn–Te 19.4 per nm² at 2.57–3.20 Å, Mn–Ru 12.1 per nm² at 2.77–3.23 Å", "magnetism": ["bulk MnAl is antiferromagnetic, with 3.1 µB on Mn, which came lowest from 6 collinear starts in VASP's r²SCAN before it was relaxed, by 30 meV for each magnetic atom; longer and non-collinear orders weren't tried, and the real crystal's may differ", "in our DFT code's spheres, which differ from VASP's, its magnetic atoms nearest the interface have 3.3 to 4.2 µB on Mn, against 3.9 µB on Mn at the bare face; inside the slab they have 3.1 to 3.2 µB on Mn", "MnAl's cells are counted as magnetic ones, and its slab's moments needn't cancel", "with spins started as in the bulk, the joined cell has 2.2 µB, and its parts 5.2"], "moments_of_the_structures_atoms_bohr_magnetons": [-0.0, -0.0, -0.0, -0.0, -0.0, -0.0, -0.0, -0.0, -0.0, -0.0, -0.0, -0.0, -0.0, -0.0, 0.0, 0.0, -0.0, -0.0, -0.0, 0.0, -0.0, -0.0, -0.0, -0.0, -0.0, 0.0, -0.0, -0.0, 0.0, 0.0, -0.0, -0.0, -0.01, -0.01, -0.02, -0.02, -0.01, 0.0, 0.12, 0.08, -0.03, -0.04, 0.02, -3.22, 0.0, 3.15, 0.0, -3.16, -0.02, 3.44, 0.02, -3.21, 0.0, 3.16, 0.0, -3.15, 0.0, 3.48, 0.02, -3.22, 0.0, 3.14, 0.0, -3.14, -0.0, 4.15, 0.02, -3.21, 0.0, 3.15, 0.0, -3.14, -0.01, 3.97, 0.02, -3.22, 0.0, 3.16, 0.0, -3.14, -0.0, 3.34], "structure": {"cell_A": [[6.417, 0.0, 0.0], [0.0, 6.417, 0.0], [0.0, 0.0, 48.0]], "symbols": "Te Te Ru Ru Te Te Te Te Ru Ru Te Te Te Te Ru Ru Te Te Te Te Ru Ru Te Te Te Te Ru Ru Te Te Te Te Ru Ru Te Te Te Te Ru Ru Te Te Al Mn Al Mn Al Mn Al Mn Al Mn Al Mn Al Mn Al Mn Al Mn Al Mn Al Mn Al Mn Al Mn Al Mn Al Mn Al Mn Al Mn Al Mn Al Mn Al Mn", "substrate_atoms": 42, "positions_from_the_learned_potential_A": [[4.05, 5.57, 6.75], [5.56, 2.36, 6.75], [6.34, 0.07, 7.72], [3.27, 3.27, 7.72], [2.39, 0.84, 8.3], [0.81, 4.05, 8.29], [4.04, 4.05, 9.98], [5.58, 0.84, 9.98], [6.41, 3.21, 10.77], [3.21, 6.41, 10.77], [2.39, 2.39, 11.58], [0.81, 5.6, 11.58], [4.02, 5.6, 13.16], [5.6, 2.39, 13.16], [0.0, 0.0, 13.98], [3.21, 3.21, 13.98], [2.39, 0.81, 14.79], [0.81, 4.02, 14.79], [4.02, 4.02, 16.37], [5.6, 0.81, 16.37], [0.0, 3.21, 17.19], [3.21, 0.0, 17.19], [2.39, 2.39, 18.0], [0.81, 5.6, 18.0], [4.02, 5.6, 19.58], [5.6, 2.39, 19.58], [0.0, 0.0, 20.4], [3.21, 3.21, 20.4], [2.39, 0.81, 21.21], [0.81, 4.02, 21.21], [4.02, 4.05, 22.79], [5.62, 0.81, 22.8], [6.41, 3.21, 23.6], [3.21, 0.02, 23.58], [2.39, 2.41, 24.37], [0.82, 5.59, 24.39], [4.05, 5.83, 26.08], [5.48, 2.56, 26.04], [5.56, 0.68, 28.06], [3.32, 3.58, 27.22], [2.1, 1.29, 27.39], [0.79, 4.56, 27.61], [0.68, 4.49, 41.25], [1.32, 0.0, 39.55], [0.68, 4.49, 37.84], [1.32, 0.0, 36.14], [0.68, 4.49, 34.43], [1.32, 0.0, 32.73], [0.68, 4.49, 31.02], [1.32, 0.0, 29.32], [1.96, 1.93, 41.25], [2.6, 3.85, 39.55], [1.96, 1.93, 37.84], [2.6, 3.85, 36.14], [1.96, 1.93, 34.43], [2.6, 3.85, 32.73], [1.96, 1.93, 31.02], [2.6, 3.85, 29.32], [4.53, 3.21, 41.25], [5.17, 5.13, 39.55], [4.53, 3.21, 37.84], [5.17, 5.13, 36.14], [4.53, 3.21, 34.43], [5.17, 5.13, 32.73], [4.53, 3.21, 31.02], [5.17, 5.13, 29.32], [5.81, 0.64, 41.25], [0.03, 2.57, 39.55], [5.81, 0.64, 37.84], [0.03, 2.57, 36.14], [5.81, 0.64, 34.43], [0.03, 2.57, 32.73], [5.81, 0.64, 31.02], [0.03, 2.57, 29.32], [3.24, 5.78, 41.25], [3.88, 1.28, 39.55], [3.24, 5.78, 37.84], [3.88, 1.28, 36.14], [3.24, 5.78, 34.43], [3.88, 1.28, 32.73], [3.24, 5.78, 31.02], [3.88, 1.28, 29.32]], "relaxed_positions_A": [[4.05, 5.57, 6.75], [5.56, 2.36, 6.75], [6.34, 0.07, 7.72], [3.27, 3.27, 7.72], [2.39, 0.84, 8.3], [0.81, 4.05, 8.29], [4.04, 4.05, 9.98], [5.58, 0.84, 9.98], [6.41, 3.21, 10.77], [3.21, 6.41, 10.77], [2.39, 2.39, 11.58], [0.81, 5.6, 11.58], [4.02, 5.6, 13.16], [5.6, 2.39, 13.16], [0.0, 0.0, 13.98], [3.21, 3.21, 13.98], [2.39, 0.81, 14.79], [0.81, 4.02, 14.79], [4.02, 4.02, 16.37], [5.6, 0.81, 16.37], [0.0, 3.21, 17.19], [3.21, 0.0, 17.19], [2.39, 2.39, 18.0], [0.81, 5.6, 18.0], [4.02, 5.6, 19.58], [5.6, 2.39, 19.58], [0.0, 0.0, 20.4], [3.21, 3.21, 20.4], [2.39, 0.81, 21.21], [0.81, 4.02, 21.21], [4.04, 4.03, 22.77], [5.6, 0.82, 22.78], [6.42, 3.2, 23.61], [3.22, -0.0, 23.6], [2.4, 2.4, 24.39], [0.81, 5.61, 24.41], [4.05, 5.56, 26.0], [5.56, 2.33, 25.99], [6.37, 0.0, 26.87], [3.28, 3.21, 26.79], [2.33, 0.91, 27.46], [0.92, 4.1, 27.54], [0.54, 4.1, 41.38], [1.18, -0.39, 39.67], [0.54, 4.1, 37.97], [1.18, -0.39, 36.26], [0.54, 4.1, 34.56], [1.17, -0.39, 32.84], [0.52, 4.08, 31.14], [1.19, -0.38, 29.5], [1.82, 1.54, 41.38], [2.47, 3.46, 39.67], [1.82, 1.54, 37.97], [2.47, 3.46, 36.26], [1.82, 1.54, 34.56], [2.47, 3.46, 32.84], [1.76, 1.55, 31.18], [2.55, 3.41, 29.46], [4.39, 2.82, 41.38], [5.03, 4.74, 39.67], [4.39, 2.82, 37.97], [5.03, 4.74, 36.26], [4.39, 2.82, 34.56], [5.04, 4.73, 32.9], [4.45, 2.87, 31.15], [4.92, 4.89, 29.0], [5.67, 0.25, 41.38], [-0.1, 2.18, 39.67], [5.67, 0.25, 37.97], [-0.1, 2.18, 36.26], [5.67, 0.25, 34.56], [-0.1, 2.19, 32.89], [5.67, 0.22, 31.15], [-0.22, 2.03, 29.17], [3.11, 5.39, 41.38], [3.75, 0.89, 39.67], [3.11, 5.39, 37.97], [3.75, 0.89, 36.26], [3.11, 5.39, 34.56], [3.75, 0.89, 32.83], [3.13, 5.36, 31.15], [3.72, 0.94, 29.61]], "largest_force_eV_per_A": 0.061}, "notes_on_the_results": {"warnings": ["The Fermi level has reached r²SCAN's own conduction band, whose carriers hold it back, so the barriers are less sure. The edges are read just behind the relaxed atoms.", "A negative barrier's size isn't reliable, since the edges were corrected after the charge had settled, and the k-mesh misses the band's extremum. It means that there is little or no barrier, and that the other is about the gap.", "The MnAl that is made as a ferromagnet has extra Mn (Fang et al., Sci. Rep. 8, 2525), which this crystal lacks."]}, "run_times": ["structure search with the learned potential PET-MAD and D3 (82 atoms): 167 s on 16 vCPUs (AMD EPYC).", "r²SCAN+rVV10 potentials and edges of a bulk crystal in our DFT code (12 atoms): 9 s on 16 vCPUs (AMD EPYC).", "HSE06 band edges of a bulk crystal in our DFT code (12 atoms): 16 s on 16 vCPUs (Intel Xeon).", "r²SCAN+rVV10 relaxation of a slab in our DFT code (82 atoms): 3,857 s on 16 vCPUs (AMD EPYC).", "r²SCAN+rVV10 relaxation of a slab in our DFT code, 6 runs (40 to 82 atoms): 22 to 2,577 s each on 16 vCPUs (AMD EPYC).", "r²SCAN+rVV10 single point of a slab in our DFT code, 2 runs (82 atoms): 277 to 442 s each on 60 vCPUs (AMD EPYC).", "r²SCAN+rVV10 single point of a slab in our DFT code, 3 runs (40 to 42 atoms): 15 to 88 s each on 16 vCPUs (AMD EPYC)."]}